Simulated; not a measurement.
{"step": "N2O* → NO* + N*", "face": "Rh(111)", "about": "Part of a network of reactions for the thermal atomic layer deposition of Rh on itself. The slab was cut from the crystal at rev-vdW-DF2's lattice (a = 3.811 Å), and is 6.6 Å thick, with its lowest 50% of atoms held. In rev-vdW-DF2's tests of this slab with Cl, CO and an adatom, a finer k-mesh than the energies' moved an energy of adsorption by up to 0.01 eV (0.6%), a wider cell (where the site was the same) by 0.04 eV (2.1%), and more held layers by 0.06 eV (3.0%), where the percentages are of those energies' mean size. The clean slab has no moment in rev-vdW-DF2, but r²SCAN+rVV10 has a magnetic state that is 3 meV an atom lower, which isn't used.", "method": "Plane-wave PAW DFT in our DFT code. rev-vdW-DF2 made the structures and vibrations, from starts that learned potentials proposed, and r²SCAN+rVV10, optB88-vdW and RPBE are single points on those structures. optB88-vdW is close kin to rev-vdW-DF2, so their agreement shows little, and RPBE has no dispersion, so it binds large fragments too weakly. A star marks what is adsorbed. Each fragment is alone in its cell on a clean face, where a film that grows is crowded and rough. Energies are electronic, with no zero-point energy unless they say so. The slab is Rh64, with its lowest 32 atoms held, in a cell of 1.01 nm² by 22.5 Å, with a dipole correction. Its k-mesh is 2×2 shifted for structures and 3×3 shifted for energies, which are extrapolated from a Gaussian smearing of 0.2 eV. Each energy had a search for lower electronic states. rev-vdW-DF2's also tested for a magnet, and the other methods have spin only where it found one. Wavenumbers are with the slab held still, so by the reduced mass the stretch of a bond to one of its atoms is too low, by up to about half where that atom is much the lighter. Reactants and products are each at their lowest found, and apart, from runs that aren't among those timed here. For a metal complex that any cycle doses, a whole silane, H2, O2, O3 and N2O, that is only among the forms in which it lands from the gas. Free molecules and solids were relaxed in rev-vdW-DF2 too, in cells and meshes of their own, and each method has one cutoff for them and the slab. Atoms count as bonded within 1.22 times the sum of their covalent radii plus 0.1 Å, and hollows of different stacking aren't told apart.", "search": "The learned potential PET-MAD began 18 scans and 40 guesses with the bonds half made, and refined the lowest, which it also tried at 24 other places. Another learned potential climbed from 32 copies of the lowest tops. DFT tried 4 of the lowest paths, and a lower one may exist. Moves between sites and conformers are taken to be faster than the step. One calculator jumped between all these structures, which is the likely cause of any warning on its trajectory's energy.", "known_errors": ["Against 15 barriers of small molecules on Ru, Rh, Ir and NiAl, derived from measurements (three are those of functionals that match molecular beams, one of them RPBE), the mean absolute error was 0.41 eV (46% of the mean size) in rev-vdW-DF2, 0.50 (55%) in r²SCAN+rVV10, 0.35 (39%) in optB88-vdW and 0.16 (18%) in RPBE. On average rev-vdW-DF2 put the 7 from the gas 0.56 eV (77%) too low, the 5 splittings on the surface 0.29 eV (31%) too low and the 3 recombinations 0.28 eV (22%) too high. In rev-vdW-DF2, 29 differences between them of over 0.2 eV (0.87 on average) were 58% off, and 86% had the right sign. So rev-vdW-DF2 missed our pass mark (0.2 eV and 25%, with differences under 50% off and 85% right in sign). RPBE met it. Trends between faces are barely tested. No measured case had a halogen, a precursor or a large ligand, or was on Mo or a silicide.", "A random 162 steps were searched again on PET-MAD alone, about three times as hard and from another seed. In rev-vdW-DF2 its top was over 0.1 eV lower (about 14% of a typical barrier) in 24, and that much higher in 11. Only 10 of the lower ones were converged saddles that lead to the products, and those were at most 0.5 eV lower.", "As a test of the program alone, VASP made r²SCAN+rVV10 single points on the same structures for 1099 steps of smaller fragments without spin. Its barriers differed from our DFT code's by a mean 0.004 eV (0.6% of their mean size), and by at most 0.03."], "outcome": "The top is a saddle that was converged on DFT's forces, with a negative curvature along its mode. DFT relaxations from its two sides gave the structures before and after it. Those could stop at 0.05 eV/Å, so either may be a shelf and no true minimum.", "top_above_the_reactants_eV": {"rev-vdW-DF2": 0.2, "r²SCAN+rVV10": 0.16, "optB88-vdW": 0.19, "RPBE": 0.37, "range": "0.21 eV, 91% of their mean size (0.04 eV without RPBE)"}, "top_above_the_free_molecule_eV": {"rev-vdW-DF2": -0.4, "r²SCAN+rVV10": -0.63, "optB88-vdW": -0.38, "RPBE": 0.59, "range": "1.22 eV, 244% of their mean size (0.25 eV without RPBE)", "signs": "differ, but only by RPBE's"}, "reaction_energy_eV": {"rev-vdW-DF2": -1.91, "r²SCAN+rVV10": -2.05, "optB88-vdW": -1.86, "RPBE": -1.74, "range": "0.31 eV, 16% of their mean size (0.19 eV without RPBE)", "signs": "agree"}, "rates": {"about": "By transition-state theory, at kT/h over the highest in free energy of the top and the two sides, with no tunnelling, diffusion or count of equivalent paths. Where two fragments meet, a constant is per site, and is to be multiplied by both coverages. The adsorbate's atoms vibrate harmonically on a rigid slab, with imaginary modes and those under 50 cm⁻¹ raised to that, which understates the entropy of what is loosely bound.", "°C": [200, 300, 400], "forward": {"rev-vdW-DF2_zero_point_change_to_the_top_eV": -0.05, "rev-vdW-DF2_prefactor_over_the_top_at_300_°C_per_s": "2.4e+12", "log10_rate_constant_per_s": {"rev-vdW-DF2": [10.7, 11.1, 11.3], "r²SCAN+rVV10": [11.2, 11.4, 11.6], "optB88-vdW": [10.8, 11.1, 11.3], "RPBE": [8.9, 9.6, 10.0], "range": [2.3, 1.8, 1.6], "range_without_RPBE": [0.5, 0.3, 0.3]}}, "backward": {"rev-vdW-DF2_zero_point_change_to_the_top_eV": -0.04, "rev-vdW-DF2_prefactor_over_the_top_at_300_°C_per_s": "6.2e+12", "log10_rate_constant_per_s": {"rev-vdW-DF2": [-9.2, -5.3, -2.6], "r²SCAN+rVV10": [-10.4, -6.3, -3.4], "optB88-vdW": [-8.7, -4.9, -2.3], "RPBE": [-9.2, -5.4, -2.6], "range": [1.7, 1.4, 1.1], "range_without_RPBE": [1.7, 1.4, 1.1]}}, "from_the_gas": {"about": "Of an ideal gas that is trapped at every collision, and then either leaves or takes this step, on 15 sites a nm².", "collisions_per_site_and_s_at_10_Pa": [12000.0, 11000.0, 10000.0], "log10_chance_per_collision": {"rev-vdW-DF2": [-0.1, -0.4, -0.7], "r²SCAN+rVV10": [0.0, 0.0, 0.0], "optB88-vdW": [-0.1, -0.5, -0.8], "RPBE": [-10.0, -8.9, -8.1], "range": [10.0, 8.9, 8.1], "range_without_RPBE": [0.1, 0.5, 0.8]}}}, "in_rev-vdW-DF2": {"apart": {"N2O*": "N to 2 Rh; N to 1 Rh", "N*": "N to 3 Rh", "NO*": "N to 3 Rh"}, "along_the_path": {"before": {"eV_against_the_top_on_the_structures_mesh": -0.09, "parting_N1–N2_Å": 1.36, "bonded": "N to 3 Rh; N to 1 Rh; O to 1 Rh"}, "top": {"eV_against_the_top_on_the_structures_mesh": 0.0, "parting_N1–N2_Å": 1.62, "bonded": "N to 3 Rh; N to 1 Rh; O to 1 Rh"}, "after": {"eV_against_the_top_on_the_structures_mesh": -1.22, "parting_N1–N2_Å": 3.01, "bonded": "N to 3 Rh; N to 2 Rh; O to 1 Rh"}}, "at_the_top": {"bonds_to_the_slab_Å": {"N1–Rh(s)": [1.92, 2.0, 2.05], "N2–Rh(s)": [2.08], "O3–Rh(s)": [2.14]}, "own_bonds_Å": {"N1–N2": 1.62, "N2–O3": 1.26}, "bader_charge_e": -0.92, "bader_charges_e": {"N1": -0.57, "N2": 0.15, "O3": -0.5}, "work_function_eV": {"clean": 5.43, "with_it": 5.68}, "d_band_centre_of_the_bonded_atoms_when_clean_eV": -1.77, "largest_move_of_a_slab_atom_Å": 0.14, "wavenumbers_cm-1": "314i 178 210 290 365 447 489 634 1129", "structure_Å": "N1 0.00 0.00 1.24; N2 0.92 1.07 2.04; O3 0.36 2.20 2.07; Rh(s) 0.14 -1.66 0.13; Rh(s) -1.33 0.69 0.04; Rh(s) 1.55 0.71 0.10; Rh(s) 0.13 3.02 0.11"}}, "notes": ["In RPBE the reactant lies above the free molecule at this structure, so that method's rates here mean little."], "run_times": ["a search for a fragment's poses with the learned potential PET-MAD (67 atoms): 658 s on 16 vCPUs (AMD EPYC).", "a search for a step's saddles with the learned potential PET-MAD (67 atoms): 582 s on 16 vCPUs (AMD EPYC).", "rev-vdW-DF2 search for a saddle and its ends in our DFT code, with the learned potential PET-MAD choosing the steps, 2 runs (67 atoms): 421 to 753 s each on 16 vCPUs (AMD EPYC).", "rev-vdW-DF2 relaxation of a slab in our DFT code (64 atoms): 27 s on 16 vCPUs (AMD EPYC).", "rev-vdW-DF2 single point on a slab in our DFT code, with a search for lower electronic states, 3 runs (64 to 67 atoms): 21 to 333 s each on 16 vCPUs (AMD EPYC).", "r²SCAN+rVV10 single point on a slab in our DFT code, with a search for lower electronic states, 2 runs (64 to 67 atoms): 103 to 163 s each on 16 vCPUs (AMD EPYC).", "optB88-vdW single point on a slab in our DFT code, with a search for lower electronic states, 2 runs (64 to 67 atoms): 43 to 54 s each on 16 vCPUs (AMD EPYC).", "RPBE single point on a slab in our DFT code, with a search for lower electronic states, 2 runs (64 to 67 atoms): 26 to 50 s each on 16 vCPUs (AMD EPYC).", "searches for saddles and their ends with a learned potential, and not DFT (67 atoms): 23 s on one shared H100.", "rev-vdW-DF2 force constants of an adsorbate by finite differences in our DFT code (67 atoms): 338 s on 16 vCPUs (AMD EPYC)."]}